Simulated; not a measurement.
{"formula": "Na2PbZnF8", "space_group": "Cmmm", "property": "effective masses", "method": {"name": "r²SCAN without spin–orbit coupling or phonons, as the bare bands' conductivity masses, averaged over each edge's carriers at 300 K", "program": "The DFT code and BoltzTraP2 26.3.1", "known_error": "We have no test on bands as narrow as its holes', whose masses depend strongly on the functional, and whose real carriers often hop as small polarons, while in our tests the electrons' masses of 12 semiconductors were 8% off HSE06's."}, "notes": ["A carrier's mass is the harmonic mean over directions.", "The distance to the next band is the least at one k-point, among the states within 0.1 eV of the edge.", "Spin–orbit coupling on its heavy atoms can change the masses markedly.", "Values are capped at 50 mₑ. A heavier mass is only rough, and the interpolation's noise can make it far too light.", "Coordinates of k are in the reciprocal axes of the conventional cell.", "The remaining notes are on the crystal's structure and ground state.", "The gap of a halide in r²SCAN is typically 25 to 35% too narrow, by our tests."], "caution": "Some of these results are doubtful; see the notes after them.", "structure": {"cell": {"a": 6.877, "b": 7.287, "c": 6.754}, "sites": [["Na", "4k", 0, 0, 0.2683], ["Pb", "2b", 0.5, 0, 0], ["Zn", "2c", 0.5, 0, 0.5], ["F", "4g", 0.2016, 0, 0], ["F", "4h", 0.2304, 0, 0.5], ["F", "8n", 0, 0.315, 0.2373]], "relaxed_in": "r²SCAN", "starting_structure": "a calculated one from the Alexandria database"}, "values": {"electron_mass_mₑ": 1.1, "electron_masses_by_direction_mₑ": {"along a": 0.81, "along c": 1.2, "along b": 1.4}, "electron_density_of_states_mass_mₑ": 1.1, "effective_density_of_conduction_states_at_300_K_per_cm3": 2.7e+19, "conduction_bottom_at": "Γ", "distance_to_the_next_conduction_band_eV": 4.34, "hole_mass_mₑ": 5.9, "hole_masses_by_direction_mₑ": {"along a": 2.4, "along c": 11, "along b": "over 50"}, "hole_density_of_states_mass_mₑ": 13, "effective_density_of_valence_states_at_300_K_per_cm3": 1.2e+21, "valence_top_at": "zone-boundary point k = (0.5, 0.5, 0.5)", "distance_to_the_next_valence_band_eV": 0.36}, "ground_state": {"method": "r²SCAN", "program": "dft", "energy_above_hull_meV_per_atom": 48, "magnetic_order": "none"}, "notes_on_the_results": {"notes": ["Holes, whose edge lies at the zone-boundary point k = (0.5, 0.5, 0.5): 2.44 mₑ along a, 10.7 along c and 310 along b, with a harmonic mean of 5.92. Their density-of-states mass, with all bands and valleys, is 12.9 mₑ. At the edge's own wavevector, the next band lies 0.58 eV lower. Among the states within 0.1 eV of the edge, that vertical distance falls to about 0.36 eV.", "HSE06 puts the valence top near k = (0.5, 0, 0.5), so the holes' masses may differ from these."]}, "run_times": {"this_property": ["r²SCAN single point with band energies, 2 runs (12 atoms, 72 k-points): 12 s (bands at 1 k-point) and 18 s (bands at 60 k-points) on 4 vCPUs (Intel Xeon).", "r²SCAN single point with band energies, 4 runs (12 atoms, 72 k-points): from 7 s (bands at 105 k-points) to 13 s (bands at 289 k-points) on 16 vCPUs (Intel Xeon), summing to 40 s.", "BoltzTraP2, band interpolation and Boltzmann transport (12 atoms, 3 bands, 414 irreducible k-points): 7 s on 4 vCPUs (AMD EPYC).", "Together these used 13 vCPU-minutes."]}}